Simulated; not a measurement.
{"title": "Electromigration: the electrons' wind on dissolved Pt as it jumps into a vacancy of Al", "method": "Plane-wave PAW DFT, at 570 eV with a Fermi–Dirac smearing of 0.1 eV and no spin–orbit coupling, in a cell of 64 sites at the cold lattice. r²SCAN relaxed this named jump's ends, from shaken starts, and its path, by a nudged elastic band of five images, and searched its start and top for lower electronic states. Other routes through the crystal weren't searched here. On a spline through that band, and with no further relaxation, 11 images (half of them by symmetry) gave self-consistent Hamiltonians on 5×5×5 k-points, which the program projected on s, p and d orbitals on 2×2×2. The highest energy is that of a parabola through the top three. The wind is from our own script, and not from that program. It sets each Hamiltonian into the infinite crystal, solves for the scattered waves at the Fermi level (broadened by 0.06 eV) to all orders, fills them as a current would with one relaxation time for all, and sums their work on the atom and its yielding neighbours. Between images it interpolates the Hamiltonians by a cubic, and takes more points of that wherever the force peaks. PBEsol, RPBE and LAK take the same path, scaled to each one's own volume of the crystal, and start from the same spin state. This is a jump in the bulk, whereas atoms in a thin line mostly move along its boundaries and faces. LAK's energies aren't given.", "our tests": "From cells of 64 sites to ones of 108 or 125, r²SCAN's K changed by 1 to 11% for the own atoms of Al, Cu and Mo, by 9 µΩ·cm (over half of a value near zero) for Rh's, and by 40% for Ni in NiAl. From about 100 sites to twice as many, it changed by 7% for that jump and by 4% for one of Al in CuAl2. Twice as many images changed it by 2% or less for Mn in Cu and Nb in Al3Nb, by 3 and 12 µΩ·cm (17% and nearly all, of values near zero) for Ir in IrAl and Rh in RhSi, and by 6 to 48% for Co in Cu, Rh, Ir, W and Co2Si, whose electronic state seems to switch on the way. A band of 11 images changed it by at most 5% in five crooked jumps, and twice the broadening raised Mo's by 11%. On unrelaxed jumps in PBEsol, a rough second route through the program's own linear response gave the force at the top within about 15% in Cu and Al and 35% in Mo. The single relaxation time is untested, and matters most where electrons and holes nearly cancel.", "lab check": "This method missed its lab check. Against 14 firmly measured effective charges times resistivities, nearly all in noble or simple metals, the main method had the wrong sign in 1 (sodium, whose cold cell distorted), and erred by a factor of 1.7 on average, with a wrong sign counted as tenfold. Against 14 less certain ones it had the wrong sign in 4, and the factor was 3.3. In transition metals its sign was wrong in 3 of 4. Most measurements include the direct force, and laboratories differ severalfold. We found none for Ru, Mo, Rh, Ir, W or a compound.", "host": {"formula": "Al", "structure": "fcc", "space group": "Fm-3m (225)", "a, b and c in r²SCAN, Å": [3.995, 3.995, 3.995]}, "jump": {"sites": "from the Al site to another", "length, Å": 2.83, "in units of a, b and c": [0.0, 0.5, 0.5], "its path, in r²SCAN": "The path bends 0.6 Å off the straight line."}, "result": {"about": "K is the current's work over the whole jump, divided by the jump's length, the charge e and the current density. It's negative where the atom is pushed along the electrons' flow, towards the anode, and K over the metal's resistivity is the wind's part of this jump's effective charge Z*. The field's direct force isn't in it. An element's measured Z* combines all the jumps that carry it through the crystal, and a solute's also has the flow of vacancies around it.", "the wind's coefficient K, in µΩ·cm, for a current along the jump": {"r²SCAN": -373, "PBEsol": -386, "RPBE": -379, "LAK": -375}, "K with the Fermi level 0.05 eV lower and higher, in r²SCAN": [-376, -375], "direction": "As calculated, with the current along the jump, the wind pushes it along the electrons' flow in each method, and their range is 3% of their mean.", "the size of its mean force at 10 MA/cm², in r²SCAN, eV/µm": 0.37, "the highest energy over the start, with no current, eV": {"r²SCAN": 1.08, "PBEsol": 0.97, "RPBE": 0.83}, "rates": {"about": "The common logarithm of (kT/h) exp(−E/kT), per second, for this jump once the vacancy is there, with the highest energy as E. The prefactor is assumed, so it may be a power of ten or two off. In our tests, larger cells changed such barriers by up to 7%, or by up to about 2.5 powers of ten at 105 °C.", "105 °C": {"r²SCAN": -1.5, "PBEsol": -0.0, "RPBE": 1.8}, "400 °C": {"r²SCAN": 5.1, "PBEsol": 5.9, "RPBE": 6.9}}}, "along the path, in r²SCAN": {"the atom's progress along the jump at each image, Å": [-0.1, 0.14, 0.42, 0.74, 1.07, 1.41, 1.76, 2.1, 2.41, 2.68, 2.92], "energy at each image, eV": [0.0, 0.13, 0.43, 0.75, 0.99, 1.08, 0.99, 0.75, 0.43, 0.13, 0.0], "K in each stretch between images, µΩ·cm": [-388, -353, -324, -336, -351, -350, -335, -327, -356, -390], "its nearest atoms in r²SCAN, Å": {"at the start": ["1 Al at 2.73", "4 Al at 2.75", "3 Al at 2.76", "1 Al at 2.77", "1 Al at 2.80", "1 Al at 2.81"], "at the top": ["2 Al at 2.43", "2 Al at 2.57", "2 Al at 2.61"]}, "the whole defect's resistivity, µΩ·cm per at.%": {"by our script, with Ziman's formula, along the jump": {"at the start": 4.64, "at the middle image": 4.83}, "at the start, as a mean over directions": {"by that formula": 4.94, "by the program's own solver, in r²SCAN": 4.58}}}, "series": ["The electrons' wind on dissolved Pt in conductors for wiring", "The electrons' wind on atoms that jump 2.83 Å into a vacancy of Al"], "structures, in r²SCAN": {"crystal": {"primitive vectors, Å": [[0.0, 1.9977, 1.9977], [1.9977, 0.0, 1.9977], [1.9977, 1.9977, 0.0]], "atoms, Å": ["Al 0 0 0"], "supercell, in primitive vectors": [[4, 0, 0], [0, 4, 0], [0, 0, 4]]}, "the jump's two sites, Å": [[0.0, 0.0, 0.0], [0.0, 1.9977, 1.9977]], "the atom and its nearest at the start, from its first site": ["Pt -0.003 -0.065 -0.072", "Al 0.002 -2.002 -2.001", "Al -1.976 -1.982 -0.001", "Al -1.981 -0.007 -1.984", "Al 1.976 -0.003 -1.983", "Al -1.868 1.959 0.049", "Al 1.977 -1.981 -0.007", "Al 1.871 1.964 0.041", "Al -1.869 0.043 1.965", "Al 1.871 0.045 1.961", "Al 0.001 1.971 -1.995", "Al -0.001 -1.996 1.97", "Al 0 -0.003 -4.02", "Al -0.001 -4.017 -0.002", "Al -3.984 0.002 0.006", "Al 3.987 0.005 0.004", "Al 0.002 4.005 0.018", "Al 0 0.019 4.008"], "the atom and its nearest at the top, from its first site": ["Pt 0 1.394 0.605", "Al -2.24 2.055 -0.06", "Al 2.238 2.064 -0.062", "Al 0.006 3.908 0.084", "Al 0.003 1.915 -1.91", "Al 1.867 0.103 1.894", "Al -1.864 0.098 1.894", "Al 2.024 -0.026 -1.988", "Al -2.022 3.988 2.029", "Al 2.032 3.992 2.022", "Al -2.033 -0.031 -1.997", "Al -0.004 -1.976 1.96", "Al -0.001 0.035 3.974", "Al -1.957 2.01 3.956", "Al 1.958 -1.959 -0.017", "Al -1.96 -1.961 -0.014", "Al 1.965 2.017 3.961", "Al 1.996 4.015 -2.008", "Al -1.996 4.01 -2.017", "Al -0.001 3.99 3.968", "Al 0.001 -1.973 -1.992"]}, "run_times": ["r²SCAN relaxation of the perfect crystal (1 atoms): 3 s on 8 vCPUs (AMD EPYC).", "r²SCAN relaxations and nudged elastic band in the DFT code (63 atoms): 637 s on 16 vCPUs (Intel Xeon).", "r²SCAN single points along a jump, with their models in local orbitals, in the DFT code (63 atoms): 583 s on 16 vCPUs (AMD EPYC 9R45).", "PBEsol stresses of the perfect crystal, for its volume, in the DFT code (1 atoms): 5 s on 8 vCPUs (AMD EPYC).", "PBEsol single points along a jump, with their models in local orbitals, in the DFT code (63 atoms): 622 s on 16 vCPUs (Intel Xeon).", "RPBE stresses of the perfect crystal, for its volume, in the DFT code (1 atoms): 6 s on 8 vCPUs (AMD EPYC).", "RPBE single points along a jump, with their models in local orbitals, in the DFT code (63 atoms): 1,026 s on 16 vCPUs (Intel Xeon Platinum 8488C).", "LAK stresses of the perfect crystal, for its volume, in the DFT code (1 atoms): 6 s on 8 vCPUs (AMD EPYC).", "LAK single points along a jump, with their models in local orbitals, in the DFT code (63 atoms): 555 s on 16 vCPUs (AMD EPYC).", "r²SCAN residual resistivity in the DFT code (63 atoms): 72 s on 16 vCPUs (Intel Xeon)."]}